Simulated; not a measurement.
{"formula": "Ba(OH)I", "space_group": "Pnma", "property": "point defect", "of": {"defect": "interstitial O"}, "method": {"name": "r²SCAN+rVV10 supercell at one k-point, searched from several starting structures in PBEsol, corrected for its size, and set against HSE06's band edges", "program": "VASP 6.6.1, with our DFT code for the band edges and the permittivity, and pydefect 0.10.1 for the correction"}, "notes": ["Charges from +2 to −2 were calculated, in a supercell of 64 atoms whose images lie 12.0 Å apart. There, at one mean-value k-point, away from Γ, VASP relaxed 16 defect structures with PBEsol, and then, with r²SCAN+rVV10, the best at each charge that the defect held. A relaxation stops, often at its first step in the second functional, once it is predicted to gain under 4 meV more in the first or 8 meV in the second, and that gain is counted. One that runs out of steps may have up to 50 meV left. The size correction (after Kumagai and Oba) uses a static permittivity of 7.2 to 9.9 by axis.", "Each charge's spin was chosen at a k-point that splits degenerate levels, and in PBEsol unless another came close there, so a higher one may be the true one. Only its likeliest places were calculated, so a lower one may have been missed. Only the nearest neighbours are listed, so longer bonds may be left out.", "The remaining notes are on the crystal's structure and ground state.", "The gap in r²SCAN+rVV10 is typically 20 to 30% too narrow, by our tests.", "With spin–orbit coupling a gap in r²SCAN+rVV10 is usually too narrow, so it needn't be nearer the real one than the gap without."], "caution": "Some of these results are doubtful; see the notes after them.", "values": {"stable_charges": null, "transition_levels": null, "formation_energy_with_fermi_level_at_valence_band_top_eV": null, "formation_energy_with_fermi_level_in_mid_gap_eV": null}, "structure": {"cell": {"a": 7.981, "b": 4.481, "c": 11.002}, "sites": [["Ba", "4c", 0.1884, 0.25, 0.0813], ["O", "4c", 0.3676, 0.25, 0.4646], ["H", "4c", 0.285, 0.25, 0.4005], ["I", "4c", 0.4695, 0.25, 0.8195]], "relaxed_in": "r²SCAN+rVV10", "starting_structure": "a calculated one from the Materials Project"}, "ground_state": {"method": "r²SCAN+rVV10", "program": "our DFT code", "energy_above_hull_meV_per_atom": 0, "magnetic_order": "none"}, "notes_on_the_results": {"notes": ["The band edges are HSE06's, by our DFT code, 5.3 eV apart. Aligned by the mean electrostatic potential, HSE06's valence-band top lies 0.43 eV below r²SCAN+rVV10's, and its conduction-band bottom 0.15 eV above r²SCAN+rVV10's, whose gap is 4.70 eV with the supercell's settings. These values leave out spin–orbit coupling, which narrows the ground state's gap by 0.28 eV. Unless it is said below, a deep level stays put while those edges move, so its depth changes by that edge's shift.", "The defect's levels aren't settled, since at a charge of +2 a run didn't finish or didn't settle.", "The study goes on without counting those runs of the defect, so none of the numbers below is settled. As the Fermi level rises through the gap, the defect's charge goes from +1 to 0, then −1, then −2. (+1/0) lies 0.46 eV above the valence-band top and 4.81 eV below the conduction-band bottom. (0/−1) lies 2.76 eV above the valence-band top and 2.51 eV below the conduction-band bottom. (−1/−2) lies 2.98 eV above the valence-band top and 2.29 eV below the conduction-band bottom.", "At a charge of −2, it has 1 H at 0.98 Å. At a charge of −1, with one unpaired electron and 78% of the atoms' spin on one O, it has 1 H at 1.94 Å and 2 Ba at 2.60 Å. At a charge of 0, it has 1 I at 1.93 Å. At a charge of +1, with one unpaired electron and 66% of the atoms' spin on one O and one I, it has 1 I at 1.91 Å.", "Formation energy, not settled: 1.65 eV with the Fermi level in mid-gap (1.19 eV at the valence-band top and −3.15 eV at the conduction-band bottom), under the conditions of growth that favour the defect most, with a chemical potential, counted from the element at 0 K, of −1.27 eV for O, in equilibrium with I₂ gas at 1000 K and 1 bar, solid Ba(OH)₂ from the Materials Project and solid Ba₅I₂O₁₂ from the Materials Project. Under the conditions that favour it least, it costs 1.55 eV more. Where the energy is below zero, the defect would form until it had moved the Fermi level.", "At a charge of −1 the defect can capture a hole from the valence-band top, which frees 2.76 eV. Its luminescence isn't settled, since its levels aren't, so these numbers are only for information. The atoms then rearrange, by 19.3 amu^½ Å in mass-weighted distance, and give 1.86 eV to phonons, so the emission peaks at 0.91 eV. Of that relaxation, 0.27 eV is the correction for the cell's size, mostly for the ions' polarisation beyond it. The motion and its forces are only those within the cell. An atom moves by 1.5 Å or more, so that distance is too long if a like site lies nearer. By the forces that set off that motion, the phonons' mean energy is 26 meV, and so the Huang–Rhys factor is 71. That makes the band 0.52 eV wide at half its height in the cold, and 0.76 eV at 300 K. The two states' parabolas cross 0.11 eV up, which is the classical barrier to capture without light. Any error in HSE06's gap passes into these energies.", "At a charge of +2 and −2 at least one starting structure didn't settle, or rearranged the whole cell, and is left out."], "on_the_method": {"known_error": "This sort of defect wasn't checked systematically, but donors' levels deeper than 0.1 eV were 0.4 eV from measured ones on average, and anion vacancies' 0.6 eV; formation energies were 0.5 eV off for Schottky and Frenkel pairs, nearly all in halides, and a like calculation of neutral oxygen vacancies was 0.8 eV off."}}, "run_times": {"this_property": ["Our DFT code, r²SCAN single point, 2 runs (16 atoms): 10 s (30 k-points) and 23 s (108 k-points) on 4 vCPUs (AMD EPYC).", "Our DFT code, r²SCAN single point with band energies (16 atoms, 30 k-points, bands at 66 k-points): 23 s on 16 vCPUs (Intel Xeon).", "Our DFT code, r²SCAN single point with band energies, 2 runs (16 atoms, 30 k-points): 13 s (bands at 6 k-points) and 14 s (bands at 9 k-points) on 4 vCPUs (AMD EPYC).", "Our DFT code, HSE06 single point with band energies (16 atoms, 20 k-points, bands at 2 k-points): 66 s on 16 vCPUs (AMD EPYC).", "Our DFT code, r²SCAN single point with band energies (16 atoms, 72 k-points, bands at 4 k-points): 18 s on 4 vCPUs (Intel Xeon).", "Our DFT code, r²SCAN DFPT Γ-point phonons, permittivity and Born charges with their ground state (16 atoms, 30 k-points, further k-points of its own for the field's response): 44 s on 16 vCPUs (AMD EPYC).", "pydefect, finite-size charge corrections, 17 runs: 2 to 3 s each on 4 vCPUs (AMD EPYC), summing to 41 s.", "Its runs, timed or not, include those on the perfect crystal, and any on an element, but not those behind its hull of competing phases."]}}